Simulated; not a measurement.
{"formula": "BaNi2Sn", "space_group": "Pmmn", "property": "relaxed structure and formation energy", "method": {"name": "r²SCAN", "program": "dft", "known_error": "On alloys and other crystals with few anions or none in our tests, it missed measured formation enthalpies by 0.05 eV per atom and volumes by 1.5% on average. Its competing phases and elements may have used any of our builds. Put on one zero, their energies agreed within 0.13 meV per atom in nine of ten, but about one magnetic run in fifty ended in another state."}, "notes": ["The values with spin–orbit coupling rest on a further run, with no atom moved and the spins started along c. All the others leave it out.", "The hull is built from a list of measured and predicted phases of these elements, in the same method. Most of those were relaxed by a learned potential and then loosely by DFT, which in a few left the potential's cell as it was.", "In our tests the cohesive energies of 22 transition metals missed by 0.4 eV per atom on average, and a compound carries its elements' errors in proportion.", "The states at the Fermi level are averaged over about 0.1 eV.", "The formation energy is relative to bcc Ba, ferromagnetic fcc Ni and grey Sn.", "Our list of phases has no other structure of this formula, so none was compared.", "r²SCAN puts grey tin, the reference for Sn, about 0.1 eV per atom too far below white tin, the metal (against the real difference in Mehl et al., arXiv:2010.07168). So a metal's formation energy can be about 0.1 eV too high for each Sn atom, as our fit to measured intermetallics also finds, with a wide scatter. That changes its energy above the hull only where elemental Sn is a competing phase."], "caution": "Some of these results are doubtful; see the notes after them.", "values": {"formation_energy_eV_per_atom": -0.31, "energy_above_hull_meV_per_atom": 113, "cohesive_energy_eV_per_atom": 3.96, "band_gap_eV": 0.0, "states_at_fermi_level_per_eV_per_atom": 0.69, "unenhanced_sommerfeld_coefficient_mJ_per_K2_per_mol_of_atoms": 1.62, "density_g_per_cm3": 6.67, "volume_Å3_per_atom": 23.23, "magnetic_order": "ferromagnetic", "kind_of_order_is_decided_in_this_method": false, "net_moment_μB_per_formula_unit": 0.14, "formation_energy_with_spin_orbit_eV_per_atom": -0.312, "band_gap_with_spin_orbit_eV": 0.0, "dimensions_of_bonding": 3, "is_polar": false, "nearest_neighbours_Å": {"Ni–Sn": 2.56, "Ba–Ni": 3.05}, "neighbours": {"Ba": "8 Ni (2 at 3.05, 2 at 3.55 and 4 at 3.56 Å, the nearest two 50° apart) and 6 Sn (4 at 3.75 and 2 at 3.78 Å)", "Ni": "3 Sn at 2.56 Å, 3 Ni (1 at 2.56 and 2 at 2.60 Å) and 4 Ba (1 at 3.05, 1 at 3.55 and 2 at 3.56 Å)", "Sn": "6 Ni at 2.56 Å and 6 Ba (4 at 3.75 and 2 at 3.78 Å) [icosahedron]"}, "lowest_mixture_of_other_formulas": [{"formula": "BaSn", "space_group": "Cmcm", "share_of_atoms": 0.5, "formation_energy_eV_per_atom": -0.846, "structure_is_from": "the Materials Project"}, {"formula": "Ni", "share_of_atoms": 0.5}], "energy_above_that_mixture_meV_per_atom": 113}, "structure": {"origin_choice": 2, "cell": {"a": 4.39, "b": 6.965, "c": 6.078}, "sites": [["Ba", "2a", 0.25, 0.25, 0.13], ["Ni", "4e", 0.25, 0.0661, 0.5853], ["Sn", "2b", 0.25, 0.75, 0.3699]], "relaxed_in": "r²SCAN", "before_relaxation": {"source": "a guess, made by putting other elements into a known structure and scaling its cell", "space_group": "Pmmn", "origin_choice": 2, "cell": {"a": 4.279, "b": 6.914, "c": 6.199}, "sites": [["Ba", "2a", 0.25, 0.25, 0.1195], ["Ni", "4e", 0.25, 0.0642, 0.5949], ["Sn", "2b", 0.25, 0.75, 0.3944]]}}, "notes_on_the_results": {"notes": ["DFT reaches this structure both by itself and after a learned potential has taken the relaxation's first steps. No distortion of lower symmetry was looked for, except any that an order of spins or orbitals brings, so the crystal may be unstable against one.", "The magnetic order is undecided, since the lowest states are too close to rank with confidence. DFT often gives a metal weak moments that the real one lacks, so this one's may not be real.", "Its states at the Fermi level have no value with spin–orbit coupling, since the ground state and the further runs with it and without it don't all have the same net moment, which may or may not be the coupling's doing."]}, "run_times": {"relaxation_and_ground_state": ["The learned potential PET-OMat, first guess at the structure, which DFT may not use (8 atoms): 12 s on 4 vCPUs (AMD EPYC).", "r²SCAN single point, 9 runs (8 atoms): from 15 s (200 k-points, light settings) to 82 s (200 k-points, spin-polarised, light settings) on 4 vCPUs (Intel Xeon), summing to 6.0 min.", "r²SCAN single point, 4 runs (spin-polarised): from 8 s (8 atoms, 200 k-points, light settings) to 25 s (8 atoms, 480 k-points) on 16 vCPUs (Intel Xeon), summing to 74 s.", "r²SCAN relaxation, 3 runs (8 atoms): from 21 s (480 k-points, 4 steps) to 53 s (480 k-points, spin-polarised, 4 steps) on 16 vCPUs (Intel Xeon), summing to 1.7 min.", "r²SCAN relaxation (8 atoms, 90 k-points, 5 steps): 31 s on 4 vCPUs (Intel Xeon).", "r²SCAN single point with band energies (8 atoms, 480 k-points, bands at 222 k-points, spin-polarised): 32 s on 16 vCPUs (Intel Xeon).", "r²SCAN single point with density of states (8 atoms, 128 k-points, 1,024-point k-mesh for the density of states, spin-polarised): 24 s on 16 vCPUs (Intel Xeon).", "r²SCAN+SOC single point with density of states (8 atoms, 128 k-points, 1,024-point k-mesh for the density of states): 75 s on 16 vCPUs (Intel Xeon).", "Together these used 1.8 vCPU-hours."]}}